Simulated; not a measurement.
{"formula": "Sc3NiPd2Ga3", "space_group": "P-62m", "property": "Bader charges", "method": {"name": "r²SCAN, with Bader's analysis of the density", "program": "our DFT code", "known_error": "In our tests on over 100 crystals, our DFT code's and VASP's mean charges of an element differed by 0.01 e in the median, and by about 0.3 e at most, in perchlorates, where our DFT code's match a calculation with all the electrons."}, "notes": ["A Bader charge is not an oxidation state: in a salt it's usually smaller, and in an alloy it also counts how the atoms share the space.", "Our own script averages the atoms' charges, and gives any maximum of the density on a bond between two like atoms of a non-metal or metalloid to those atoms.", "Electrons between the atoms, as in an electride, count as an atom's unless the density has a maximum there."], "values": {"mean_charges_e": {"Sc": 1.59, "Ni": -0.86, "Pd": -1.51, "Ga": -0.3}, "mean_basin_volumes_Å3": {"Sc": 10.8, "Ni": 15.9, "Pd": 23.2, "Ga": 18.0}}, "structure": {"cell": {"a": 7.18, "c": 3.335}, "sites": [["Sc", "3f", 0.3963, 0, 0], ["Ni", "1a", 0, 0, 0], ["Pd", "2d", "1/3", "2/3", 0.5], ["Ga", "3g", 0.7437, 0, 0.5]], "relaxed_in": "r²SCAN", "starting_structure": "a calculated one from the Open Quantum Materials Database"}, "ground_state": {"method": "r²SCAN", "program": "our DFT code", "energy_above_hull_meV_per_atom": 0, "magnetic_order": "none"}, "run_times": {"this_property": ["Our DFT code, r²SCAN single point with Bader charges (9 atoms, 735 k-points): 45 s on 4 vCPUs (AMD EPYC)."]}}